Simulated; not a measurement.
{"material": "β-Al₁.₅Ga₀.₅O₃/β-Al₀.₅Ga₁.₅O₃ on β-Al₁.₅Ga₀.₅O₃(−201)", "family": "junctions of β-Ga₂O₃'s alloys", "design": {"substrate": "beta-Al1.5Ga0.5O3", "face": "-201", "first": "beta-Al1.5Ga0.5O3", "second": "beta-Al0.5Ga1.5O3"}, "junction": "β-Al₁.₅Ga₀.₅O₃/β-Al₀.₅Ga₁.₅O₃ on β-Al₁.₅Ga₀.₅O₃(−201)", "structure": "β-gallia", "substrate": "β-Al₁.₅Ga₀.₅O₃", "face": "(−201)", "method": {"program": "dft", "version": "0.2.0 for most permittivities and relaxations of superlattices", "settings": "PAW at 520 eV. Each layer is relaxed in r²SCAN as a strained bulk crystal. Its band edges are those of a dielectric-dependent hybrid, which is PBE0 with its share of exact exchange set once to the inverse of the layer's electronic permittivity in r²SCAN. r²SCAN adds the shifts from a finer k-mesh and from spin–orbit coupling. The potentials at the atoms of an r²SCAN superlattice line up the two layers, whose middles are held while the interfaces relax, and the barriers are the mean of its two interfaces'."}, "check_against_measurements": {"summary": "The barrier for electrons was compared with 10 measured junctions of β-(Al,Ga)₂O₃ on β-Ga₂O₃ (Bhuiyan et al., 2020, 2021 and 2023; Wakabayashi et al., 2018), each a valence offset from photoemission plus measured gaps, with up to 52% Al, which was rounded to eighths. Its mean error was 0.07 eV in a value and 0.12 eV in a change between two junctions, but nine of the ten come from one laboratory and are uncertain by 0.15 to 0.2 eV, and four are on (100), which isn't offered here since its calculated value depends by up to 0.2 eV on where the alloy's cell is cut. The barrier for holes, on which the type of alignment rests, failed its check, and the face's effect, alloys with In or more Al, other substrates and the gaps are unchecked.", "properties": {"barrier for electrons": {"bar": "met", "least_change_taken_as_resolved": "0.2 eV"}}, "failed": {"barrier for holes": "an error in a change of 0.133 eV, against a bar of 0.06 and 0.125 for predicting no change"}}, "warnings": "An alloy is one small ordered cell, the interfaces are undoped, and the atoms don't vibrate. Whether a layer could be grown, or would relax its strain, separate or take another structure, is untested.", "definitions": "The barrier for electrons is the second layer's conduction edge less the first's, and that for holes is the first's valence edge less the second's. Of the four methods, the last is the result, and the only one that the check against measurements speaks of. The substrate only sets the lattice in the plane. Strain is positive under tension, against a lattice that in an alloy is interpolated linearly between calculated ones.", "barriers_from_the_first_layer_into_the_second_eV": {"r²SCAN": {"electrons": -0.874, "holes": -0.068}, "HSE06": {"electrons": -0.824, "holes": -0.096}, "dielectric-dependent hybrid": {"electrons": -0.958, "holes": -0.337}, "that hybrid with spin–orbit coupling": {"electrons": -0.958, "holes": -0.337}}, "calculated_alignment": "straddling (type I)", "layers": [{"material": "β-Al₁.₅Ga₀.₅O₃", "is_an_ordered_model_of_an_alloy": true, "strains_along_the_cell_vectors_in_the_plane_percent": [0.0, 0.0], "principal_strains_in_the_plane_percent": [0.0, 0.0], "strain_along_the_growth_percent": -0.07, "mean_bonds_A": {"Al–O": 1.928, "Al–O in tetrahedra": 1.771, "Ga–O in tetrahedra": 1.837}, "electronic_permittivity_r2scan": 3.16, "share_of_exact_exchange": 0.317, "orbitals_of_the_edges_r2scan": {"valence": {"O 2p": 0.98, "Al 3p": 0.01}, "conduction": {"O 2s": 0.3, "O 2p": 0.085, "Al 3s": 0.257, "Al 3p": 0.016, "Ga 4s": 0.339}}, "gap_eV": {"r²SCAN": 4.451, "HSE06": 5.583, "dielectric-dependent hybrid": 7.043, "that hybrid with spin–orbit coupling": 7.043}, "structure_before_relaxing_A": {"symbols": ["O", "O", "O", "O", "O", "O", "O", "O", "O", "O", "O", "O", "Al", "Al", "Al", "Al", "Al", "Ga", "Al", "Ga"], "cell": [[14.325153, 0.0, 0.0], [0.0, 2.942, 0.0], [3.343891, 0.0, 4.57529]], "positions": [[3.203876, 0.0, 0.992838], [10.366453, 1.471, 0.992838], [12.697159, 0.0, 1.006564], [5.534582, 1.471, 1.006564], [7.991407, 0.0, 1.212452], [15.153984, 1.471, 1.212452], [9.677637, 0.0, 3.362838], [2.515061, 1.471, 3.362838], [4.971885, 0.0, 3.568726], [12.134462, 1.471, 3.568726], [14.465169, 0.0, 3.582452], [7.302592, 1.471, 3.582452], [4.890615, 0.0, 0.027452], [12.053192, 1.471, 0.027452], [12.778429, 0.0, 4.547839], [5.615852, 1.471, 4.547839], [14.323288, 0.0, 1.761487], [7.160711, 1.471, 1.761487], [3.345757, 0.0, 2.813804], [10.508333, 1.471, 2.813804]]}, "structure_after_relaxing_A": {"symbols": ["O", "O", "O", "O", "O", "O", "O", "O", "O", "O", "O", "O", "Al", "Al", "Al", "Al", "Al", "Ga", "Al", "Ga"], "cell": [[14.325153, 0.0, 0.0], [0.0, 2.942, 0.0], [3.348501, 0.0, 4.571958]], "positions": [[3.188317, -0.0, 1.02636], [10.414998, 1.471, 0.946101], [12.755932, 0.0, 0.943099], [5.495073, 1.471, 0.998273], [8.058493, 0.0, 1.163634], [15.134179, 1.471, 1.226789], [9.615161, -0.0, 3.408324], [2.539475, 1.471, 3.345169], [4.917722, -0.0, 3.628859], [12.178581, 1.471, 3.573685], [14.485337, 0.0, 3.545599], [7.258656, 1.471, 3.625858], [4.839813, -0.0, 0.031655], [12.090668, 1.471, -0.023283], [12.83384, 0.0, 4.540303], [5.582986, 1.471, 4.595241], [14.320779, -0.0, 1.751688], [7.15176, 1.471, 1.763089], [3.352875, 0.0, 2.82027], [10.521894, 1.471, 2.808869]]}}, {"material": "β-Al₀.₅Ga₁.₅O₃", "is_an_ordered_model_of_an_alloy": true, "strains_along_the_cell_vectors_in_the_plane_percent": [-1.87, -2.16], "principal_strains_in_the_plane_percent": [-2.16, -1.87], "strain_along_the_growth_percent": 1.42, "mean_bonds_A": {"Al–O": 1.921, "Ga–O": 1.971, "Ga–O in tetrahedra": 1.833}, "electronic_permittivity_r2scan": 3.53, "share_of_exact_exchange": 0.283, "orbitals_of_the_edges_r2scan": {"valence": {"O 2p": 0.985, "Ga 3d": 0.006}, "conduction": {"O 2s": 0.31, "O 2p": 0.049, "Al 3s": 0.069, "Ga 4s": 0.552, "Ga 4p": 0.019}}, "gap_eV": {"r²SCAN": 3.51, "HSE06": 4.663, "dielectric-dependent hybrid": 5.748, "that hybrid with spin–orbit coupling": 5.748}, "structure_before_relaxing_A": {"symbols": ["O", "O", "O", "O", "O", "O", "O", "O", "O", "O", "O", "O", "Al", "Ga", "Al", "Ga", "Ga", "Ga", "Ga", "Ga"], "cell": [[14.325153, 0.0, 0.0], [0.0, 2.942, 0.0], [3.440116, 0.0, 4.709145]], "positions": [[3.224757, 0.0, 1.021885], [10.387333, 1.471, 1.021885], [12.718329, 0.0, 1.036012], [5.555752, 1.471, 1.036012], [8.016907, 0.0, 1.247924], [15.179484, 1.471, 1.247924], [9.748363, 0.0, 3.461222], [2.585786, 1.471, 3.461222], [5.046941, 0.0, 3.673133], [12.209518, 1.471, 3.673133], [14.540513, 0.0, 3.687261], [7.377936, 1.471, 3.687261], [4.891193, 0.0, 0.028255], [12.053769, 1.471, 0.028255], [12.874077, 0.0, 4.680891], [5.7115, 1.471, 4.680891], [14.360334, 0.0, 1.813021], [7.197758, 1.471, 1.813021], [3.404935, 0.0, 2.896124], [10.567512, 1.471, 2.896124]]}, "structure_after_relaxing_A": {"symbols": ["O", "O", "O", "O", "O", "O", "O", "O", "O", "O", "O", "O", "Al", "Ga", "Al", "Ga", "Ga", "Ga", "Ga", "Ga"], "cell": [[14.325153, 0.0, 0.0], [0.0, 2.942, 0.0], [3.356589, 0.0, 4.718122]], "positions": [[3.259062, -0.0, 0.986102], [10.308212, 1.471, 1.016512], [12.659834, 0.0, 1.092744], [5.52959, 1.471, 0.98547], [8.020507, -0.0, 1.22032], [15.168547, 1.471, 1.247158], [9.661236, 0.0, 3.497802], [2.513196, 1.471, 3.470965], [5.021908, -0.0, 3.625378], [12.152152, 1.471, 3.732652], [14.42268, 0.0, 3.73202], [7.37353, 1.471, 3.70161], [4.920534, -0.0, -0.011291], [12.040251, 1.471, 0.02494], [12.761208, 0.0, 4.729414], [5.641492, 1.471, 4.693182], [14.299076, 0.0, 1.883192], [7.143728, 1.471, 1.845172], [3.382667, -0.0, 2.83493], [10.538014, 1.471, 2.87295]]}}], "superlattice": {"thicknesses_A": {"β-Al₀.₅Ga₁.₅O₃": 14.2, "β-Al₁.₅Ga₀.₅O₃": 13.7}, "atoms_held": [1, 4, 7, 10, 13, 16, 19, 22, 25, 28, 31, 34, 37, 40, 43, 46, 49, 52, 55, 58, 61, 64, 67, 70, 73, 76, 79, 82, 85, 88, 91, 94, 97, 100, 103, 106, 109, 112, 115, 118], "structure_before_relaxing_A": {"symbols": ["O", "O", "O", "O", "O", "O", "O", "O", "O", "O", "O", "O", "O", "O", "O", "O", "O", "O", "O", "O", "O", "O", "O", "O", "O", "O", "O", "O", "O", "O", "O", "O", "O", "O", "O", "O", "Al", "Al", "Al", "Ga", "Ga", "Ga", "Al", "Al", "Al", "Ga", "Ga", "Ga", "Ga", "Ga", "Ga", "Ga", "Ga", "Ga", "Ga", "Ga", "Ga", "Ga", "Ga", "Ga", "O", "O", "O", "O", "O", "O", "O", "O", "O", "O", "O", "O", "O", "O", "O", "O", "O", "O", "O", "O", "O", "O", "O", "O", "O", "O", "O", "O", "O", "O", "O", "O", "O", "O", "O", "O", "Al", "Al", "Al", "Al", "Al", "Al", "Al", "Al", "Al", "Al", "Al", "Al", "Al", "Al", "Al", "Ga", "Ga", "Ga", "Al", "Al", "Al", "Ga", "Ga", "Ga"], "cell": [[14.325153, 0.0, 0.0], [0.0, 2.942, 0.0], [5.790117, 0.0, 27.87024]], "positions": [[3.259062, 0.0, 0.986102], [6.615651, 0.0, 5.704224], [9.97224, 0.0, 10.422346], [10.308212, 1.471, 1.016512], [13.664801, 1.471, 5.734634], [2.696237, 1.471, 10.452756], [12.659834, 0.0, 1.092744], [1.69127, 0.0, 5.810866], [5.047859, 0.0, 10.528988], [5.52959, 1.471, 0.98547], [8.886179, 1.471, 5.703592], [12.242768, 1.471, 10.421714], [8.020507, 0.0, 1.22032], [11.377096, 0.0, 5.938442], [14.733685, 0.0, 10.656564], [0.843394, 1.471, 1.247158], [4.199983, 1.471, 5.96528], [7.556572, 1.471, 10.683402], [9.661236, 0.0, 3.497802], [13.017825, 0.0, 8.215924], [16.374414, 0.0, 12.934046], [2.513196, 1.471, 3.470965], [5.869785, 1.471, 8.189087], [9.226374, 1.471, 12.907209], [5.021908, 0.0, 3.625378], [8.378497, 0.0, 8.3435], [11.735086, 0.0, 13.061622], [12.152152, 1.471, 3.732652], [15.508741, 1.471, 8.450774], [4.540177, 1.471, 13.168896], [14.42268, 0.0, 3.73202], [3.454116, 0.0, 8.450142], [6.810705, 0.0, 13.168264], [7.37353, 1.471, 3.70161], [10.730119, 1.471, 8.419732], [14.086708, 1.471, 13.137854], [10.710651, 0.0, 27.858949], [8.277123, 0.0, 4.706831], [11.633712, 0.0, 9.424953], [12.040251, 1.471, 0.02494], [1.071687, 1.471, 4.743062], [4.428276, 1.471, 9.461184], [12.761208, 0.0, 4.729414], [16.117797, 0.0, 9.447536], [5.149233, 0.0, 14.165658], [5.641492, 1.471, 4.693182], [8.998081, 1.471, 9.411304], [12.35467, 1.471, 14.129426], [14.299076, 0.0, 1.883192], [3.330512, 0.0, 6.601314], [6.687101, 0.0, 11.319436], [7.143728, 1.471, 1.845172], [10.500317, 1.471, 6.563294], [13.856906, 1.471, 11.281416], [3.382667, 0.0, 2.83493], [6.739256, 0.0, 7.553052], [10.095845, 0.0, 12.271174], [10.538014, 1.471, 2.87295], [13.894603, 1.471, 7.591072], [2.926039, 1.471, 12.309194], [13.258084, 0.0, 15.180726], [16.606585, 0.0, 19.752684], [5.629933, 0.0, 24.324642], [6.159612, 1.471, 15.100467], [9.508113, 1.471, 19.672425], [12.856614, 1.471, 24.244383], [8.500546, 0.0, 15.097465], [11.849047, 0.0, 19.669423], [15.197548, 0.0, 24.241381], [15.56484, 1.471, 15.152639], [4.588188, 1.471, 19.724597], [7.936689, 1.471, 24.296555], [3.803107, 0.0, 15.318], [7.151608, 0.0, 19.889958], [10.500109, 0.0, 24.461916], [10.878793, 1.471, 15.381155], [14.227294, 1.471, 19.953113], [17.575795, 1.471, 24.525071], [5.359775, 0.0, 17.56269], [8.708276, 0.0, 22.134648], [12.056777, 0.0, 26.706606], [12.609242, 1.471, 17.499535], [15.957743, 1.471, 22.071493], [19.306244, 1.471, 26.643451], [14.987489, 0.0, 17.783225], [18.33599, 0.0, 22.355183], [7.359338, 0.0, 26.927141], [7.923195, 1.471, 17.728051], [11.271696, 1.471, 22.300009], [14.620197, 1.471, 26.871967], [10.229951, 0.0, 17.699965], [13.578452, 0.0, 22.271923], [16.926953, 0.0, 26.843881], [17.328423, 1.471, 17.780224], [6.351771, 1.471, 22.352182], [9.700272, 1.471, 26.92414], [14.90958, 0.0, 14.186021], [3.932928, 0.0, 18.757979], [7.281429, 0.0, 23.329937], [7.835282, 1.471, 14.131083], [11.183783, 1.471, 18.703041], [14.532284, 1.471, 23.274999], [8.578454, 0.0, 18.694669], [11.926955, 0.0, 23.266627], [15.275456, 0.0, 27.838585], [15.652753, 1.471, 18.749607], [19.001254, 1.471, 23.321565], [2.234485, 1.471, 0.023283], [10.065393, 0.0, 15.906054], [13.413894, 0.0, 20.478012], [16.762395, 0.0, 25.04997], [17.221527, 1.471, 15.917455], [6.244875, 1.471, 20.489413], [9.593376, 1.471, 25.061371], [13.422642, 0.0, 16.974636], [16.771143, 0.0, 21.546594], [5.794491, 0.0, 26.118552], [6.266508, 1.471, 16.963235], [9.615009, 1.471, 21.535193], [12.96351, 1.471, 26.107151]]}, "structure_after_relaxing_A": {"symbols": ["O", "O", "O", "O", "O", "O", "O", "O", "O", "O", "O", "O", "O", "O", "O", "O", "O", "O", "O", "O", "O", "O", "O", "O", "O", "O", "O", "O", "O", "O", "O", "O", "O", "O", "O", "O", "Al", "Al", "Al", "Ga", "Ga", "Ga", "Al", "Al", "Al", "Ga", "Ga", "Ga", "Ga", "Ga", "Ga", "Ga", "Ga", "Ga", "Ga", "Ga", "Ga", "Ga", "Ga", "Ga", "O", "O", "O", "O", "O", "O", "O", "O", "O", "O", "O", "O", "O", "O", "O", "O", "O", "O", "O", "O", "O", "O", "O", "O", "O", "O", "O", "O", "O", "O", "O", "O", "O", "O", "O", "O", "Al", "Al", "Al", "Al", "Al", "Al", "Al", "Al", "Al", "Al", "Al", "Al", "Al", "Al", "Al", "Ga", "Ga", "Ga", "Al", "Al", "Al", "Ga", "Ga", "Ga"], "cell": [[14.325153, 0.0, 0.0], [0.0, 2.942, 0.0], [5.790117, 0.0, 27.87024]], "positions": [[3.200139, -0.0, 0.988737], [6.615651, 0.0, 5.704224], [9.970809, -0.0, 10.429185], [10.331252, 1.471, 1.013702], [13.664801, 1.471, 5.734634], [2.695891, 1.471, 10.451183], [12.690014, -0.0, 1.068888], [1.69127, 0.0, 5.810866], [5.049901, -0.0, 10.530772], [5.499284, 1.471, 1.023799], [8.886179, 1.471, 5.703592], [12.241196, 1.471, 10.420883], [8.018016, -0.0, 1.218575], [11.377096, 0.0, 5.938442], [14.734492, 0.0, 10.662976], [0.892846, 1.471, 1.253487], [4.199983, 1.471, 5.96528], [7.549956, 1.471, 10.667413], [9.660428, -0.0, 3.49139], [13.017825, 0.0, 8.215924], [16.376904, 0.0, 12.935791], [2.519811, 1.471, 3.486953], [5.869785, 1.471, 8.189087], [9.176921, 1.471, 12.900879], [5.019866, 0.0, 3.623594], [8.378497, 0.0, 8.3435], [11.704906, 0.0, 13.085479], [12.153724, 1.471, 3.733483], [15.508741, 1.471, 8.450774], [4.570483, 1.471, 13.130567], [14.424111, 0.0, 3.725181], [3.454116, 0.0, 8.450142], [6.869629, 0.0, 13.16563], [7.373876, 1.471, 3.703183], [10.730119, 1.471, 8.419732], [14.063669, 1.471, 13.140664], [10.65711, -0.0, 27.91324], [8.277123, 0.0, 4.706831], [11.630694, 0.0, 9.426208], [12.064383, 1.471, -0.000843], [1.071687, 1.471, 4.743062], [4.431368, 1.471, 9.461379], [12.764227, -0.0, 4.728158], [16.117797, 0.0, 9.447536], [5.202774, 0.0, 14.111367], [5.6384, 1.471, 4.692987], [8.998081, 1.471, 9.411304], [12.330537, 1.471, 14.155209], [14.330228, 0.0, 1.870518], [3.330512, 0.0, 6.601314], [6.694265, -0.0, 11.317194], [7.139079, 1.471, 1.849961], [10.500317, 1.471, 6.563294], [13.851522, 1.471, 11.279209], [3.375502, 0.0, 2.837172], [6.739256, 0.0, 7.553052], [10.064693, -0.0, 12.283849], [10.543398, 1.471, 2.875158], [13.894603, 1.471, 7.591072], [2.930688, 1.471, 12.304405], [13.320237, -0.0, 15.177883], [16.606585, 0.0, 19.752684], [5.632018, -0.0, 24.320616], [6.136209, 1.471, 15.104919], [9.508113, 1.471, 19.672425], [12.856999, 1.471, 24.245791], [8.470349, -0.0, 15.114519], [11.849047, 0.0, 19.669423], [15.194926, 0.0, 24.23939], [15.595617, 1.471, 15.112502], [4.588188, 1.471, 19.724597], [7.938686, 1.471, 24.297085], [3.80556, 0.0, 15.320884], [7.151608, 0.0, 19.889958], [10.499547, -0.0, 24.454293], [10.829927, 1.471, 15.37589], [14.227294, 1.471, 19.953113], [17.578942, 1.471, 24.538653], [5.360338, 0.0, 17.570313], [8.708276, 0.0, 22.134648], [12.054324, -0.0, 26.703722], [12.606095, 1.471, 17.485953], [15.957743, 1.471, 22.071493], [19.35511, 1.471, 26.648716], [14.990111, -0.0, 17.785216], [18.33599, 0.0, 22.355183], [7.389535, 0.0, 26.910087], [7.921198, 1.471, 17.727521], [11.271696, 1.471, 22.300009], [14.58942, 1.471, 26.912105], [10.227866, 0.0, 17.70399], [13.578452, 0.0, 22.271923], [16.8648, 0.0, 26.846723], [17.328038, 1.471, 17.778815], [6.351771, 1.471, 22.352182], [9.723675, 1.471, 26.919687], [14.964054, 0.0, 14.128622], [3.932929, 0.0, 18.757979], [7.284447, -0.0, 23.328168], [7.807231, 1.471, 14.152458], [11.183783, 1.471, 18.703041], [14.529082, 1.471, 23.274337], [8.575437, 0.0, 18.696438], [11.926956, 0.0, 23.266627], [15.220983, -0.0, 27.895984], [15.655955, 1.471, 18.75027], [19.001254, 1.471, 23.321565], [2.262536, 1.471, 0.001908], [10.032314, -0.0, 15.915717], [13.413894, 0.0, 20.478012], [16.754016, -0.0, 25.053127], [17.226418, 1.471, 15.913098], [6.244875, 1.471, 20.489413], [9.599327, 1.471, 25.062511], [13.431021, 0.0, 16.97148], [16.771143, 0.0, 21.546594], [5.82757, 0.0, 26.108889], [6.260557, 1.471, 16.962095], [9.615009, 1.471, 21.535193], [12.958619, 1.471, 26.111508]]}}, "run_times": ["r²SCAN relaxation of a strained layer in the DFT code, 2 runs (20 atoms): 22 to 25 s each on 16 vCPUs (AMD EPYC, Intel Xeon).", "r²SCAN bands and permittivity of a strained layer in the DFT code, 2 runs (20 atoms): 47 to 74 s each on 16 vCPUs (AMD EPYC, Intel Xeon).", "r²SCAN, HSE06, dielectric-dependent hybrid and spin–orbit levels of a strained layer in the DFT code, 2 runs (20 atoms): 60 to 84 s each on 16 vCPUs (AMD EPYC).", "r²SCAN relaxation of the superlattice (120 atoms): 46 s on 16 vCPUs (AMD EPYC)."]}